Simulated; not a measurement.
{"formula": "Be5Te3Se2", "space_group": "I-4m2", "property": "Raman spectrum", "method": {"name": "harmonic modes at Γ, from force constants, Born charges and Raman tensors by perturbation theory in r²SCAN, with Placzek's formula for a powder's areas at 532 nm and 300 K, off resonance", "program": "The DFT code, with our own scripts for the modes, their symmetries and their areas", "known_error": "In our tests on 40 insulators, half of 110 measured Raman lines were met within 1.4%, and nine in ten within 7%; the line of largest area was the one that is measured strongest in 8 of 10 crystals (whose spectra we took from memory), and no efficiency was set against a measured one."}, "notes": ["Strongest means of largest area. Widths aren't calculated, and a narrow line may stand taller.", "Only a few kinds of bond are examined in naming a mode's motion, so it may also stretch others.", "Polar modes are given at their transverse frequencies, with only the Raman area that is scattered within about 15 cm⁻¹ of those. Their longitudinal and oblique waves scatter at other frequencies, and are left out of the lines, the total and the shares.", "Stability away from Γ wasn't calculated.", "The values leave out spin–orbit coupling.", "The remaining notes are on the crystal's structure and ground state.", "The gap in r²SCAN is typically 20 to 30% too narrow, by our tests.", "With spin–orbit coupling a gap in r²SCAN is usually too narrow, so it needn't be nearer the real one than the gap without."], "caution": "Some of these results are doubtful; see the notes after them.", "values": {"lines_allowed_by_symmetry": 18, "strongest_line_cm-1": 479, "strongest_line_percent_of_area": 46, "strongest_line_efficiency_1e-9_per_cm_per_sr": 290, "total_efficiency_1e-9_per_cm_per_sr": 630, "lines": [{"frequency_cm-1": 72, "symmetry": "E", "area_percent_of_strongest": "<1", "kinetic_energy_and_motion": "Te 86%"}, {"frequency_cm-1": 77, "symmetry": "E", "area_percent_of_strongest": "<1", "kinetic_energy_and_motion": "Te 55%, Se 38%"}, {"frequency_cm-1": 103, "symmetry": "E", "area_percent_of_strongest": "<1", "kinetic_energy_and_motion": "Te 69%, Se 25%"}, {"frequency_cm-1": 105, "symmetry": "A1", "area_percent_of_strongest": 5, "kinetic_energy_and_motion": "Te 82%"}, {"frequency_cm-1": 114, "symmetry": "B2", "area_percent_of_strongest": "<1", "kinetic_energy_and_motion": "Se 51%, Te 44%"}, {"frequency_cm-1": 133, "symmetry": "E", "area_percent_of_strongest": "<1", "kinetic_energy_and_motion": "Se 84%"}, {"frequency_cm-1": 164, "symmetry": "B2", "area_percent_of_strongest": "<1", "kinetic_energy_and_motion": "Te 84%, Se 15%"}, {"frequency_cm-1": 187, "symmetry": "A1", "area_percent_of_strongest": 1, "kinetic_energy_and_motion": "Se 84%"}, {"frequency_cm-1": 386, "symmetry": "E", "area_percent_of_strongest": "<1", "kinetic_energy_and_motion": "Be 92%; stretches Be–Se"}, {"frequency_cm-1": 408, "symmetry": "E", "area_percent_of_strongest": 22, "kinetic_energy_and_motion": "Be 91%; stretches Be–Se"}, {"frequency_cm-1": 445, "symmetry": "E", "area_percent_of_strongest": 1, "kinetic_energy_and_motion": "Be 95%; stretches Be–Te"}, {"frequency_cm-1": 461, "symmetry": "E", "area_percent_of_strongest": 1, "kinetic_energy_and_motion": "Be 94%; stretches Be–Te"}, {"frequency_cm-1": 468, "symmetry": "B2", "area_percent_of_strongest": 49, "kinetic_energy_and_motion": "Be 92%; stretches Be–Te and Be–Se"}, {"frequency_cm-1": 479, "symmetry": "E", "area_percent_of_strongest": 100, "kinetic_energy_and_motion": "Be 94%; stretches Be–Te"}, {"frequency_cm-1": 534, "symmetry": "A1", "area_percent_of_strongest": 23, "kinetic_energy_and_motion": "Be 95%; stretches Be–Te"}, {"frequency_cm-1": 534, "symmetry": "B2", "area_percent_of_strongest": 8, "kinetic_energy_and_motion": "Be 95%; stretches Be–Te and Be–Se"}, {"frequency_cm-1": 553, "symmetry": "B2", "area_percent_of_strongest": "<1", "kinetic_energy_and_motion": "Be 99%; stretches Be–Te and Be–Se"}, {"frequency_cm-1": 561, "symmetry": "A1", "area_percent_of_strongest": 3, "kinetic_energy_and_motion": "Be 99%; stretches Be–Te"}], "optical_modes_by_where_symmetry_allows_them": {"Raman": "4A1", "Raman and infrared": "5B2 + 9E"}, "mean_electronic_permittivity": 6.42}, "structure": {"cell": {"a": 3.871, "c": 27.197}, "sites": [["Be", "2a", 0, 0, 0], ["Be", "4e", 0, 0, 0.1968], ["Be", "4e", 0, 0, 0.4098], ["Te", "2c", 0, 0.5, 0.25], ["Te", "4f", 0, 0.5, 0.6437], ["Se", "4f", 0, 0.5, 0.0451]], "relaxed_in": "r²SCAN", "starting_structure": "a calculated one, made by putting other elements into a structure from the Materials Project or the Crystallography Open Database and relaxing it with the learned potential PET-OMat"}, "ground_state": {"method": "r²SCAN", "program": "dft", "energy_above_hull_meV_per_atom": 34, "magnetic_order": "none"}, "notes_on_the_results": {"notes": ["With a least direct gap of only 2.37 eV in r²SCAN, the Raman strengths are rough, and in our test a gap of 1.2 eV gave ZnO the wrong strongest line. They grow fast as a gap narrows, so any error in the gap shows in them, and a laser of 2.33 eV that is near the real gap, or above it, gives other strengths, by resonance."]}, "run_times": {"this_property": ["r²SCAN DFPT Γ-point phonons, permittivity and Born charges with their ground state (10 atoms, 81 k-points, further k-points of its own for the field's response): 34 s on 16 vCPUs (AMD EPYC).", "r²SCAN DFPT Raman tensors and χ⁽²⁾ with their ground state (10 atoms, 49 k-points, 200-point k-mesh for the density and further k-points of its own for the field's response): 1.7 min on 16 vCPUs (AMD EPYC).", "Together these used 37 vCPU-minutes."]}}